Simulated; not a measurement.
{"formula": "CaLaCuSeS2", "space_group": "Cmcm", "property": "electronic permittivity and Born charges", "method": {"name": "HSE06 perturbation theory, with the ions held, on the structure from r²SCAN", "program": "dft", "known_error": "In our tests of HSE06 on 19 crystals without moments, the electronic permittivity was typically 2% from the measured one, and at worst 35% too low."}, "notes": ["The indices and the reflectance, at normal incidence, hold well below the gap and above the vibrations, and the polarisability is by Clausius and Mossotti's relation. A single permittivity is a mean over directions, and the single index and the reflectance follow from the mean electronic permittivity. The principal indices are listed lowest first, and the birefringence is their spread.", "Tensors have x along a and y in the plane of a and b, and a Born tensor is that of the atom at its site's listed position, with a row for each direction of the field.", "The structure's stability wasn't tested in HSE06.", "The remaining notes are on the crystal's structure and ground state.", "r²SCAN puts Cu's and Ag's filled d levels too high, so such a compound's gap is typically 0.6 to 1.1 eV too narrow, and can close."], "caution": "Some of these results are doubtful; see the notes after them.", "structure": {"cell": {"a": 3.995, "b": 12.838, "c": 11.2}, "sites": [["Ca", "4c", 0, 0.2326, 0.25], ["La", "4a", 0, 0, 0], ["Cu", "4c", 0, 0.5244, 0.25], ["Se", "4c", 0, 0.9072, 0.25], ["S", "8f", 0, 0.3611, 0.5911]], "relaxed_in": "r²SCAN", "starting_structure": "a calculated one from the Open Quantum Materials Database"}, "values": {"electronic_permittivity": 5.79, "refractive_index": 2.41, "principal_refractive_indices": [2.298, 2.454, 2.465], "birefringence": 0.167, "reflectance_below_the_gap": 0.171, "electronic_polarisability_Å3_per_formula_unit": 21.1, "electronic_permittivity_tensor": [[6.08, 0, 0], [0, 5.28, 0], [0, 0, 6.02]], "born_charges_e": [{"site": "Ca", "mean": 2.72, "tensor": [[2.9, 0, 0], [0, 3.22, 0], [0, 0, 2.05]]}, {"site": "La", "mean": 3.92, "tensor": [[4.37, 0, 0], [0, 2.46, 0.19], [0, 0.71, 4.94]]}, {"site": "Cu", "mean": 0.39, "tensor": [[0.58, 0, 0], [0, 0.5, 0], [0, 0, 0.09]]}, {"site": "Se", "mean": -2.3, "tensor": [[-2.19, 0, 0], [0, -2.03, 0], [0, 0, -2.68]]}, {"site": "S", "mean": -2.37, "tensor": [[-2.83, 0, 0], [0, -2.07, 0.39], [0, 0.67, -2.2]]}]}, "ground_state": {"method": "r²SCAN", "program": "dft", "energy_above_hull_meV_per_atom": 69, "magnetic_order": "none"}, "notes_on_the_results": {"notes": ["Those differ slightly, which adds to the error of any difference between the runs, and can by itself fail a check.", "The field's k-mesh was a little too coarse. So HSE06's response is corrected by two thirds of the change that r²SCAN shows from that mesh to a converged one, since HSE06's electronic permittivity changed by about that share in our tests. Uncorrected, the mean electronic permittivity is 5.68."]}, "run_times": {"this_property": ["HSE06 single point (12 atoms, 20 k-points): 17 s on 16 vCPUs (Intel Xeon).", "HSE06 DFPT permittivity and Born charges with their ground state (12 atoms, 20 k-points): 16 min on 16 vCPUs (Intel Xeon).", "r²SCAN DFPT permittivity and Born charges with their ground state (12 atoms, 20 k-points): 4.3 min on 4 vCPUs (Intel Xeon).", "r²SCAN DFPT permittivity and Born charges with their ground state (12 atoms, 81 k-points, further k-points of its own for the field's response): 1.9 min on 16 vCPUs (Intel Xeon).", "Together these used 5.1 vCPU-hours."]}}